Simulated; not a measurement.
{"formula": "MnGa2", "space_group": "P4/mmm", "property": "plasma frequency and Fermi velocity", "method": {"name": "r²SCAN", "program": "The DFT code and BoltzTraP2 26.3.1", "known_error": "In our tests on 28 metals, its plasma frequencies missed the measured ones by 13% in the median and were mostly too high, most of all in the magnets Fe and FeSn, at 1.7 and 2.6 times the measured."}, "notes": ["BoltzTraP2 interpolated the bands from 210 irreducible k-points. The sums over the Fermi surface are at 300 K, without spin–orbit coupling. The plasma frequency is Drude's, unscreened. All electrons are taken to have one mean free path λ, which isn't calculated. Correlations that make electrons heavier are left out.", "These are the figures of the magnetic order that is given, and can change much with that order.", "The remaining notes are on the crystal's structure and ground state.", "r²SCAN can give a metal moments that are too large, or that the real one lacks, and can choose the wrong order."], "structure": {"cell": {"a": 4.315, "c": 2.627}, "sites": [["Mn", "1a", 0, 0, 0], ["Ga", "2e", 0, 0.5, 0.5]], "relaxed_in": "r²SCAN", "starting_structure": "a calculated one from the Alexandria database"}, "values": {"plasma_frequency_eV": 4.04, "rms_fermi_velocity_1e5_m_per_s": 4.52, "resistivity_times_mean_free_path_1e-16_ohm_m2": 14.4, "lowest_plasma_frequency_eV": 3.95, "highest_plasma_frequency_eV": 4.09, "resistivity_times_mean_free_path_along_best_axis_1e-16_ohm_m2": 14.2, "resistivity_times_mean_free_path_along_worst_axis_1e-16_ohm_m2": 15.0}, "ground_state": {"method": "r²SCAN", "program": "dft", "energy_above_hull_meV_per_atom": 19, "magnetic_order": "antiferromagnetic"}, "notes_on_the_results": {"notes": ["The plasma frequency is 4.09 eV in the ab plane and 3.95 along c, with a root mean square of 4.04.", "The resistivity times λ is 14.2 × 10⁻¹⁶ Ω m² in the ab plane and 15.0 along c, with a harmonic mean of 14.4."]}, "run_times": {"this_property": ["r²SCAN single point with band energies (6 atoms, 832 k-points, bands at 90 k-points, spin-polarised): 16 s on 4 vCPUs (AMD EPYC).", "r²SCAN single point with band energies, 2 runs (6 atoms, 832 k-points, spin-polarised): 10 s (bands at 210 k-points) and 11 s (bands at 320 k-points) on 16 vCPUs (AMD EPYC).", "BoltzTraP2, band interpolation and Boltzmann transport, 2 runs (6 atoms, 8 bands): 7 s (90 irreducible k-points) and 8 s (210 irreducible k-points) on 4 vCPUs (AMD EPYC).", "Together these used 7.7 vCPU-minutes."]}}